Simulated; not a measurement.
{"title": "HF breaking the Si–N back bond (to *N) of (*N)₂(*NH)SiF, with NH₃ as the proton's relay, on β-Si₃N₄(0001) with 6.0 OH and 6.0 NH per nm²", "sort": "cleavage of a back bond", "process": "chemical etching, by neutral molecules or atoms in a vacuum, with no ions, light or solvent", "equation": "(*N)₂(*NH)SiF + HF(g) + NH₃(g) → (*N)(*NH)SiF₂ + *NH + NH₃(g)", "notation": "A star marks an atom that is bound to the rest of the solid, a dot a dangling bond, and (g) one molecule or atom in the gas.", "surface": "β-Si₃N₄(0001) with 6.0 OH and 6.0 NH per nm². On the reacting Si atom, F took the place of OH.", "molecules": ["HF, hydrogen fluoride", "NH₃, ammonia"], "series": [{"series": "A molecule breaks one of a surface atom's bonds (the etchant: HF; the surface: β-Si₃N₄(0001) with 6.0 OH and 6.0 NH per nm²; the site: 1; the bond: to *N (a back bond); the atom's end groups: F; the atom's bonds to the solid: 3)", "what_changes": "the proton's relay", "here": "NH₃"}, {"series": "A molecule breaks one of a surface atom's bonds (the etchant: HF; the proton's relay: NH₃; the surface: β-Si₃N₄(0001) with 6.0 OH and 6.0 NH per nm²; the site: 1; the atom's end groups: F; the atom's bonds to the solid: 3; the kind of bond: one to the solid)", "what_changes": "the bond", "here": "to *N (a back bond)"}, {"series": "A molecule breaks one of a surface atom's bonds (the etchant: HF; the proton's relay: NH₃; the surface: β-Si₃N₄(0001) with 6.0 OH and 6.0 NH per nm²; the site: 1; the bond: to *N (a back bond); the atom's bonds to the solid: 3)", "what_changes": "the atom's end groups", "here": "F"}, {"series": "A molecule breaks one of a surface atom's bonds (the etchant: HF; the proton's relay: NH₃; the atom's end groups: F; the atom's bonds to the solid: 3; the kind of bond: one to the solid)", "what_changes": "the surface and its site, and where an atom has unlike bonds the one that breaks", "here": "β-Si₃N₄(0001) with 6.0 OH and 6.0 NH per nm²; site 1; (*N)₂(*NH)SiF; bond to *N (a back bond)"}, {"series": "A molecule breaks one of a surface atom's bonds (the etchant: HF; the proton's relay: NH₃; the surface: β-Si₃N₄(0001) with 6.0 OH and 6.0 NH per nm²; the site: 1; the atom's end groups at first: F; the kind of bond: one to the solid; the earlier steps' gas: HF)", "what_changes": "the number of earlier steps on that atom, and where an atom has unlike bonds the one that breaks", "here": "0, (*N)₂(*NH)SiF, bond to *N (a back bond)"}], "method": {"slab": "The slab was cut from the bulk crystal, with five atomic planes. Its lowest layers are held at the bulk's places, and their cut bonds are capped with H. Its top was annealed with the learned potential PET-MAD-S 1.6, and r²SCAN+rVV10 then chose among several forms. For this record DFT relaxed all but the 60 held atoms of the slab's 149 (Si₄₅N₆₀H₃₅O₈F), in a periodic cell of 13.16 by 13.16 Å at 120° (1.50 nm²) that is 25 Å high. The cell's sides and the held atoms' places were set beforehand, with our DFT code, another plane-wave PAW code.", "dft": "Plane-wave PAW DFT in VASP 6.6.1, with a cutoff of 500 eV, the Γ point alone, Gaussian smearing of 0.01 eV and a dipole correction. Each gas is one molecule in a box, at the same cutoff. The PAW datasets are VASP's F_GW_new, H_GW, N_GW_new, O_GW_new and Si, whose projectors are applied in real space on slabs. Structures were converged on r²SCAN+rVV10's own forces, to 0.03 eV/Å unless a doubt says otherwise, by our optimiser, in which a learned potential only chooses the next point. Each energy is then a single point from a fresh start, with its total moment held at a whole number. Where a closed shell on a slab had orbitals that polarise easily, or a narrow gap, a start with opposed moments was tried too, and a triplet if that won, if the gap was narrow or, in r²SCAN+rVV10, if one atom had filled and empty levels close together. A molecule with a small gap was tried at other total moments. Other methods began from r²SCAN+rVV10's moments, and on a slab kept an open shell's total. The lowest state is given, and that search can miss a lower one. The values in HSE06-D3(BJ), rev-vdW-DF2 and RPBE are such single points on r²SCAN+rVV10's structures, and not those methods' own minima or saddles. RPBE has no dispersion term, so can put a state that dispersion binds, as it does a large adsorbed molecule, far too high. Short launches in RPBE start each run, seed its spins, and print the charges of r²SCAN+rVV10's orbitals, which they then hold still. Their energies and forces, of which VASP can warn, aren't used. HSE06's exact exchange is on VASP's coarser grid (PRECFOCK = Fast), which by an estimate puts about 1% of such cases off by 0.02 to 0.05 eV, or over 10% of a small value.", "search": "Paths were searched with the potential PET-MAD (PET-MAD-S 1.6, learned from r²SCAN without spin), with D3(BJ) added. From 2 choices of reacting atoms it relaxed 153 poses with the bonds half made, tried to climb from 3 of them to saddles, and drove the bonds from 16 other starts, and found 14 paths, repeats included. 4 of the lowest paths were then tried in DFT. The record gives one that runs downhill from the gas if there is one, and otherwise the lowest, preferring those without side reactions. Each saddle has a negative curvature in DFT, and was followed down on both sides. A lower path, or another reaction altogether, may exist. Any barrier between the gas and the path's start wasn't searched for in DFT. Beside those counts, a second search from 24 new starts, with another learned potential, offered DFT two further paths. The path that is given came from it. The lowest product was also sought by a second search, from new starts. Adsorbed forms were then sought again, by 234 relaxations on PET-MAD, this time also keeping those in which a proton passes to a base. DFT relaxed 4 of the new forms, which gave the adsorbed complex.", "clusters": "A value “on a cluster” is the slab's in HSE06-D3(BJ), plus the named method's less HSE06-D3(BJ)'s on H14F2N4Si3, which is cut from each structure around the reacting atoms, with H on its 9 cut bonds. A gas is its own cluster. Those runs are PySCF's, all-electron and scalar-relativistic (X2C), with density fitting and no counterpoise correction. The functionals are in x2c-TZVPPall with added diffuse functions, and the VV10 and rVV10 terms are evaluated on densities that were converged without them. CCSD(T) is on restricted Hartree–Fock orbitals in x2c-TZVPPall, with a frozen core, and without the empty natural orbitals that MP2 and HSE06 hardly fill. MP2 adds those orbitals and the step to x2c-QZVPPall with diffuse functions, without extrapolating. Whatever the cluster leaves out, such as most of a molecule's binding by dispersion, stays the hybrid's. As a test of the cut, the change from r²SCAN+rVV10 to HSE06-D3(BJ) in the barrier differs by 0.03 eV between cluster and slab, or 3% of that value. In six steps of deposition, ωB97M-V's values on a cluster lay a mean 0.07 eV (6%) from its values on the whole slab in our DFT code, mostly binding more, and 0.19 eV (25%) for one adsorption.", "zero_point_terms": "They are harmonic, from the vibrations of 14 atoms at and around the reacting bonds, with all the others held. DFT's are from central differences of 0.03 Å, which soften the turning of an X–H, so that a free H₂'s or HF's reads up to about 200i cm⁻¹. "}, "known_errors": ["Where 17 saddles from the same search were set against experiments, mostly for small molecules on silicon and metals, r²SCAN+rVV10's energy from the gas was off by 0.38 eV on average (70% of their mean size), and too low in 16. Against seven measured activation energies of eliminations from silanes, halodisilanes and germanes in the gas, r²SCAN+rVV10 with zero-point terms was off by 0.18 eV on average (8%), and missed our mark on the changes between like reactions (0.28 eV off, or about 100% of their mean size). On those molecules ωB97M-V (7%) and CCSD(T) (5%) met our marks. The highest step of one atom's removal didn't predict the measured activation energies of eight whole etches of Si and SiO₂, and missed our mark. Three of those, all by halogens or their atoms, had a stage for which no path to a stable product was found, and the other five were off by 0.8 eV on average (about 80%). These checks, and any counts of repeated searches, are from calculations in our DFT code, another code. The quickest 26 of 28 steps that were searched afresh in both codes had the same sort of outcome, though in one a search found only a part of the path. Their r²SCAN+rVV10 barriers and other energies differed by a mean 0.018 eV (under 2%), and by at most 0.05 eV but for two reaction energies (0.13 and 0.28 eV), whose searches probably found different products. The other 2 weren't compared.", "In a random 44 steps with a whole barrier, a harder search from another seed moved that by a mean 0.04 eV (3%), and lowered no highest saddle by over 0.05 eV, but in two it found only a barrier 0.3 or 0.5 eV (5 or 48%) higher. Of eight with a partial or stray path, it lowered one by 1.05 eV (75% of those barriers' mean). Of 11 with no barrier, it gave a saddle in one. ", "Energies are electronic ones, extrapolated to no smearing, with no zero-point, thermal or entropy terms and no spin–orbit coupling. They hold for this slab and coverage, and the slab's size wasn't varied for this case.", "A lower adsorbed form may still lie nearby. "], "reacting_bonds": {"mechanism_searched": "The reacting Si atom gains F, and the N atom from which it parts gains H. The proton goes by way of NH₃, which takes it and gives up one of its own.", "site_and_mechanism": "by a relay", "bonds_to_form": ["Si85–F150", "N152–H151", "N94–H153"], "bonds_to_break": ["F150–H151", "N152–H153", "Si85–N94"]}, "outcome": "Two saddles were found on the path. The step's largest rise is from the adsorbed complex to the products apart.", "values": [{"quantity": "barrier", "definition": "The energy of saddle 2 less that of the adsorbed complex. It's the path's largest rise from a minimum to a later saddle. The path itself starts 0.11 eV above the latter, and no barrier between those two was calculated.", "eV": {"r²SCAN+rVV10": 1.15, "CCSD(T) on a cluster": 1.16, "HSE06-D3(BJ)": 1.22, "rev-vdW-DF2": 1.12, "RPBE": 1.32, "ωB97M-V on a cluster": 1.13}, "agreement": "The slab's 3 methods with dispersion span 0.10 eV, or 9% of r²SCAN+rVV10's value.", "zero_point_term_to_add_eV": {"r²SCAN+rVV10": -0.04}}, {"quantity": "saddle's energy from the gas", "definition": "The energy of saddle 2 less that of the reactants apart. It's negative where the saddle lies below the gas's level.", "eV": {"r²SCAN+rVV10": -0.37, "CCSD(T) on a cluster": 0.0, "HSE06-D3(BJ)": -0.14, "rev-vdW-DF2": -0.31, "RPBE": 0.56, "ωB97M-V on a cluster": -0.13}, "agreement": "The slab's 3 methods with dispersion agree on the sign, and span 0.23 eV, or 62% of r²SCAN+rVV10's value. RPBE, without dispersion, has the opposite sign to r²SCAN+rVV10.", "zero_point_term_to_add_eV": {"r²SCAN+rVV10": 0.14}}, {"quantity": "reverse barrier", "definition": "The energy of saddle 2 less that of the path's end. It's the largest such rise on the way back from the path's end.", "eV": {"r²SCAN+rVV10": 0.2, "CCSD(T) on a cluster": 0.31, "HSE06-D3(BJ)": 0.21, "rev-vdW-DF2": 0.04, "RPBE": -0.01, "ωB97M-V on a cluster": 0.27}, "agreement": "The slab's 3 methods with dispersion span 0.17 eV, or 85% of r²SCAN+rVV10's value.", "zero_point_term_to_add_eV": {"r²SCAN+rVV10": -0.03}}, {"quantity": "largest rise", "definition": "Each method's own largest rise from one state to a later one, between the reactants and the products, among the states that it calculated. In r²SCAN+rVV10 it's from the adsorbed complex to the products apart. In r²SCAN+rVV10 its surface after the step lies 0.16 eV above the lowest product found, so a better way to the gas may need up to that much less.", "eV": {"r²SCAN+rVV10": 1.39, "CCSD(T) on a cluster": 1.22, "HSE06-D3(BJ)": 1.43, "rev-vdW-DF2": 1.53, "RPBE": 1.48, "ωB97M-V on a cluster": 1.26}, "agreement": "The slab's 3 methods with dispersion span 0.14 eV, or 10% of r²SCAN+rVV10's value.", "zero_point_term_to_add_eV": {"r²SCAN+rVV10": -0.07}}, {"quantity": "adsorption energy", "definition": "The energy of the adsorbed complex less that of the reactants apart. It's negative where the gas binds, and includes a proton's move to a base. Only places near the reacting sites were searched.", "eV": {"r²SCAN+rVV10": -1.52, "CCSD(T) on a cluster": -1.15, "HSE06-D3(BJ)": -1.36, "rev-vdW-DF2": -1.43, "RPBE": -0.76, "ωB97M-V on a cluster": -1.26}, "agreement": "The slab's 3 methods with dispersion agree on the sign, and span 0.16 eV, or 11% of r²SCAN+rVV10's value. RPBE, without dispersion, has the same sign as r²SCAN+rVV10.", "zero_point_term_to_add_eV": {"r²SCAN+rVV10": 0.18}}, {"quantity": "reaction energy", "definition": "The energy of the products apart less that of the reactants apart. It's negative where the step releases energy. The surface after was relaxed from this path's end, and may not be in its lowest form.", "eV": {"r²SCAN+rVV10": -0.13, "CCSD(T) on a cluster": 0.06, "HSE06-D3(BJ)": 0.07, "rev-vdW-DF2": 0.09, "RPBE": 0.72, "ωB97M-V on a cluster": 0.0}, "agreement": "The slab's 3 methods with dispersion disagree on the sign, and span 0.22 eV, or 169% of r²SCAN+rVV10's value. RPBE, without dispersion, has the opposite sign to r²SCAN+rVV10. CCSD(T) on a cluster has the opposite sign to r²SCAN+rVV10.", "zero_point_term_to_add_eV": {"r²SCAN+rVV10": 0.11}}, {"quantity": "reaction energy to the lowest product found", "definition": "The same equation's energy, to the lowest product of a separate search over sites and conformers, which a learned potential proposed and DFT relaxed. No path to that product was calculated. This case's series take this value. Its route or site: by a relay. In it N79 is bonded to H153, Si43 and Si67; Si85 is bonded to F150, F149, N94 and N99; F150 is bonded to Si85; H153 is bonded to N79.", "eV": {"r²SCAN+rVV10": -0.28, "HSE06-D3(BJ)": -0.1, "rev-vdW-DF2": -0.14, "RPBE": 0.12}, "agreement": "The slab's 3 methods with dispersion agree on the sign, and span 0.18 eV, or 64% of r²SCAN+rVV10's value. RPBE, without dispersion, has the opposite sign to r²SCAN+rVV10."}, {"quantity": "reaction energy before anything leaves", "definition": "The energy of the path's end less that of the reactants apart.", "eV": {"r²SCAN+rVV10": -0.56, "CCSD(T) on a cluster": -0.31, "HSE06-D3(BJ)": -0.35, "rev-vdW-DF2": -0.35, "RPBE": 0.57, "ωB97M-V on a cluster": -0.39}, "agreement": "The slab's 3 methods with dispersion agree on the sign, and span 0.21 eV, or 38% of r²SCAN+rVV10's value. RPBE, without dispersion, has the opposite sign to r²SCAN+rVV10.", "zero_point_term_to_add_eV": {"r²SCAN+rVV10": 0.17}}, {"quantity": "desorption energy of what leaves", "definition": "The energy of the products apart less that of the path's end. It includes the surface's relaxation afterwards, and no barrier to it was searched for. In r²SCAN+rVV10 its surface after the step lies 0.16 eV above the lowest product found, so a better way to the gas may need up to that much less.", "eV": {"r²SCAN+rVV10": 0.44, "CCSD(T) on a cluster": 0.37, "HSE06-D3(BJ)": 0.42, "rev-vdW-DF2": 0.44, "RPBE": 0.15, "ωB97M-V on a cluster": 0.39}, "agreement": "The slab's 3 methods with dispersion agree on the sign, and span 0.02 eV, or 5% of r²SCAN+rVV10's value. RPBE, without dispersion, has the same sign as r²SCAN+rVV10.", "zero_point_term_to_add_eV": {"r²SCAN+rVV10": -0.06}}], "rate_constants": {"about": "log₁₀ of rates in s⁻¹ over one saddle at one site, by harmonic transition-state theory. Each takes its method's energies, and r²SCAN+rVV10's quantum vibrations of the atoms that the zero-point terms cover, with those under 50 cm⁻¹ raised to that. The spread is that of the methods with dispersion. It isn't the whole error, since tunnelling, other paths, anharmonic motion and the other atoms' entropy are left out. None is given where a barrier is too low for the theory, or from a molecule that the method binds by under 3kT. They haven't been checked against measurements, and aren't rates of growth or etching.", "tables": [{"of": "From the adsorbed complex over saddle 2. The products lie above this saddle, so the whole step can be far slower.", "rates": [{"celsius": 25, "log10_per_second": {"r²SCAN+rVV10": -5.9, "CCSD(T) on a cluster": -6.0, "HSE06-D3(BJ)": -7.0, "rev-vdW-DF2": -5.3, "RPBE": -8.7, "ωB97M-V on a cluster": -5.5}, "spread_in_decades": 1.7}, {"celsius": 250, "log10_per_second": {"r²SCAN+rVV10": 2.4, "CCSD(T) on a cluster": 2.3, "HSE06-D3(BJ)": 1.7, "rev-vdW-DF2": 2.7, "RPBE": 0.8, "ωB97M-V on a cluster": 2.6}, "spread_in_decades": 1.0}, {"celsius": 600, "log10_per_second": {"r²SCAN+rVV10": 6.8, "CCSD(T) on a cluster": 6.8, "HSE06-D3(BJ)": 6.4, "rev-vdW-DF2": 7.0, "RPBE": 5.9, "ωB97M-V on a cluster": 6.9}, "spread_in_decades": 0.6}]}, {"of": "Backwards from the path's end over saddle 2. The molecule can desorb instead, so this doesn't rank gases by how readily they react.", "rates": [{"celsius": 25, "log10_per_second": {"r²SCAN+rVV10": 9.1, "CCSD(T) on a cluster": 7.1, "HSE06-D3(BJ)": 8.8, "rev-vdW-DF2": null, "RPBE": null, "ωB97M-V on a cluster": 7.9}}, {"celsius": 250, "log10_per_second": {"r²SCAN+rVV10": 10.2, "CCSD(T) on a cluster": 9.1, "HSE06-D3(BJ)": 10.1, "rev-vdW-DF2": null, "RPBE": null, "ωB97M-V on a cluster": 9.5}}, {"celsius": 600, "log10_per_second": {"r²SCAN+rVV10": 10.8, "CCSD(T) on a cluster": 10.1, "HSE06-D3(BJ)": 10.7, "rev-vdW-DF2": null, "RPBE": null, "ωB97M-V on a cluster": 10.4}}]}]}, "notes": ["In the adsorbed complex a proton is already shared or has passed to a base, and no other bond has changed. That is the lowest state found before the highest saddle."], "states": {"about": "All of these are r²SCAN+rVV10's, unless a key names another method. An atom's number is its place in the cell, and a bonded neighbour is any atom within about 1.3 times the sum of the covalent radii, which at a saddle can be a mere contact. Energies count from the surface before the step, with any arriving gas far away. An imaginary wavenumber is from DFT's curvature along a direction that the optimiser's model gave, so its size is roughly a lower limit. Stiff vibrations are the harmonic ones above 1300 cm⁻¹, of the atoms around the reacting bonds alone. A slab's gap and edges are those of the whole thin slab at its k-points, surface states and underside included, so they aren't the material's own. Where a molecule has no bound empty level, its LUMO is a state of its box. The dipole is the whole cell's, and is positive where its positive end is on top. Bader's charges are from VASP's smooth valence density, in basins that critic2 found, and in tests lay up to 0.23 e from those of our DFT code (about 6% of Si's, and 10% of H's). ", "in_order": [{"state": "the surface before the step", "is": "a minimum", "lengths_Å": {"Si85–N94": 1.71}, "stiff_vibrations_per_cm": [3399], "bonded_neighbours_Å": {"Si85": "F149 1.60, N99 1.71, N94 1.71, N79 1.72", "N94": "Si85 1.71, Si88 1.72, Si91 1.72"}, "bader_charges_e": {"Si85": 3.15, "N94": -2.31}, "gap_eV": {"r²SCAN+rVV10": 4.62, "HSE06-D3(BJ)": 4.99}, "band_edges_from_the_vacuum_eV": {"r²SCAN+rVV10": {"highest_filled": -6.56, "lowest_empty": -1.94}, "HSE06-D3(BJ)": {"highest_filled": -7.22, "lowest_empty": -2.22}}, "dipole_e_Å": -1.18}, {"state": "the first arriving gas", "is": "a molecule of HF", "lengths_Å": {"F150–H151": 0.92}, "stiff_vibrations_per_cm": [4055], "bonded_neighbours_Å": {"F150": "H151 0.92", "H151": "F150 0.92"}, "bader_charges_e": {"F150": -0.77, "H151": 0.77}, "homo_lumo_gap_eV": {"r²SCAN+rVV10": 9.72, "HSE06-D3(BJ)": 10.73}}, {"state": "the second arriving gas", "is": "a molecule of NH₃", "lengths_Å": {"N152–H153": 1.01}, "stiff_vibrations_per_cm": [1663, 1665, 3449, 3570, 3574], "bonded_neighbours_Å": {"N152": "H154 1.01, H153 1.01, H155 1.01", "H153": "N152 1.01"}, "bader_charges_e": {"N152": -1.23, "H153": 0.41}, "homo_lumo_gap_eV": {"r²SCAN+rVV10": 6.21, "HSE06-D3(BJ)": 6.75}}, {"state": "the adsorbed complex", "is": "a minimum off the path, the lowest that was found before the step's heavy atoms react, which may lie at another site", "energy_eV": -1.52, "lengths_Å": {"N152–H151": 1.17, "F150–H151": 1.28, "N152–H153": 1.04, "F150–H135": 1.58, "F150–H146": 1.71}, "bonded_neighbours_Å": {"H135": "O133 0.99", "H146": "O143 0.98", "F150": "none", "H151": "N152 1.17", "N152": "H154 1.01, H155 1.02, H153 1.04, H151 1.17", "H153": "N152 1.04"}, "bader_charges_e": {"H135": 0.7, "H146": 0.7, "F150": -0.79, "H151": 0.62, "N152": -1.32, "H153": 0.54, "sum over the atoms from the gas": 0.04}, "gap_eV": {"r²SCAN+rVV10": 4.63, "HSE06-D3(BJ)": 5.03}, "dipole_e_Å": -0.4}, {"state": "the path's start", "is": "a minimum", "energy_eV": -1.41, "lengths_Å": {"Si85–F150": 3.64, "N152–H151": 1.38, "N94–H153": 3.33, "F150–H151": 1.07, "N152–H153": 1.02, "Si85–N94": 1.72}, "bonded_neighbours_Å": {"Si85": "F149 1.61, N99 1.68, N79 1.72, N94 1.72", "N94": "Si85 1.72, Si91 1.72, Si88 1.72", "F150": "H151 1.07", "H151": "F150 1.07", "N152": "H154 1.01, H153 1.02, H155 1.02", "H153": "N152 1.02"}, "bader_charges_e": {"Si85": 3.15, "N94": -2.32, "F150": -0.8, "H151": 0.68, "N152": -1.31, "H153": 0.47, "sum over the atoms from the gas": 0.02}, "gap_eV": {"r²SCAN+rVV10": 4.64, "HSE06-D3(BJ)": 5.04}, "dipole_e_Å": -0.65}, {"state": "saddle 1", "is": "a saddle", "energy_eV": -0.92, "lengths_Å": {"Si85–F150": 2.09, "N152–H151": 1.15, "N94–H153": 2.8, "F150–H151": 1.29, "N152–H153": 1.03, "Si85–N94": 1.74}, "angles_deg": {"H151–F150–Si85": 113, "N94–Si85–F150": 89, "F150–H151–N152": 172, "H153–N152–H151": 110, "N152–H153–N94": 97, "Si85–N94–H153": 110}, "bonded_neighbours_Å": {"Si85": "F149 1.63, F150 2.09, N99 1.71, N94 1.74, N79 1.81", "N94": "Si88 1.72, Si91 1.72, Si85 1.74", "F150": "Si85 2.09", "H151": "N152 1.15", "N152": "H154 1.01, H155 1.02, H153 1.03, H151 1.15", "H153": "N152 1.03"}, "bader_charges_e": {"Si85": 3.16, "N94": -2.31, "F150": -0.81, "H151": 0.63, "N152": -1.33, "H153": 0.52}, "gap_eV": {"r²SCAN+rVV10": 4.64, "HSE06-D3(BJ)": 5.01}, "dipole_e_Å": -0.38}, {"state": "intermediate 1", "is": "a minimum", "energy_eV": -0.94, "lengths_Å": {"Si85–F150": 1.86, "N152–H151": 1.08, "N94–H153": 2.74, "F150–H151": 1.48, "N152–H153": 1.03, "Si85–N94": 1.75}}, {"state": "saddle 2", "is": "a saddle", "energy_eV": -0.37, "lengths_Å": {"Si85–F150": 1.7, "N152–H151": 1.01, "N94–H153": 1.12, "F150–H151": 2.7, "N152–H153": 1.62, "Si85–N94": 1.92}, "angles_deg": {"H151–F150–Si85": 95, "N94–Si85–F150": 120, "F150–H151–N152": 112, "H153–N152–H151": 112, "N152–H153–N94": 172, "Si85–N94–H153": 97}, "bonded_neighbours_Å": {"Si85": "F149 1.69, F150 1.70, N99 1.74, N79 1.78, N94 1.92", "N94": "H153 1.12, Si91 1.81, Si88 1.81, Si85 1.92", "F150": "Si85 1.70", "H151": "N152 1.01", "N152": "H154 1.01, H155 1.01, H151 1.01", "H153": "N94 1.12"}, "bader_charges_e": {"Si85": 3.18, "N94": -2.12, "F150": -0.86, "H151": 0.47, "N152": -1.28, "H153": 0.53}, "gap_eV": {"r²SCAN+rVV10": 4.64, "HSE06-D3(BJ)": 5.01}, "dipole_e_Å": -0.63}, {"state": "the path's end", "is": "a minimum", "energy_eV": -0.56, "lengths_Å": {"Si85–F150": 1.61, "N152–H151": 1.01, "N94–H153": 1.05, "F150–H151": 4.89, "N152–H153": 1.89, "Si85–N94": 2.8}, "stiff_vibrations_per_cm": [1343, 1655, 1661, 2931, 3441, 3459, 3565, 3575], "bonded_neighbours_Å": {"Si85": "F149 1.59, F150 1.61, N99 1.69, N79 1.71", "N94": "H153 1.05, Si91 1.71, Si88 1.71", "F150": "Si85 1.61", "H151": "N152 1.01", "N152": "H151 1.01, H155 1.01, H154 1.02", "H153": "N94 1.05"}, "bader_charges_e": {"Si85": 3.19, "N94": -2.06, "F150": -0.87, "H151": 0.43, "N152": -1.26, "H153": 0.53}, "gap_eV": {"r²SCAN+rVV10": 4.64, "HSE06-D3(BJ)": 5.03}, "dipole_e_Å": -0.83}, {"state": "the surface after the step", "is": "a minimum", "lengths_Å": {"Si85–F150": 1.6, "N94–H153": 1.02, "Si85–N94": 2.88}, "stiff_vibrations_per_cm": [3445, 3495], "bonded_neighbours_Å": {"Si85": "F149 1.60, F150 1.60, N99 1.69, N79 1.70", "N94": "H153 1.02, Si91 1.71, Si88 1.72", "F150": "Si85 1.60", "H153": "N94 1.02"}, "bader_charges_e": {"Si85": 3.19, "N94": -1.99, "F150": -0.87, "H153": 0.47}, "gap_eV": {"r²SCAN+rVV10": 4.64, "HSE06-D3(BJ)": 5.02}, "band_edges_from_the_vacuum_eV": {"r²SCAN+rVV10": {"highest_filled": -6.57, "lowest_empty": -1.93}, "HSE06-D3(BJ)": {"highest_filled": -7.22, "lowest_empty": -2.2}}, "dipole_e_Å": -1.18}, {"state": "the leaving gas", "is": "a molecule of NH₃", "lengths_Å": {"N152–H151": 1.01}, "stiff_vibrations_per_cm": [1661, 1665, 3447, 3569, 3570], "bonded_neighbours_Å": {"H151": "N152 1.01", "N152": "H154 1.01, H151 1.01, H155 1.01"}, "bader_charges_e": {"H151": 0.39, "N152": -1.2}, "homo_lumo_gap_eV": {"r²SCAN+rVV10": 6.21, "HSE06-D3(BJ)": 6.75}}]}, "structures": {"about": "Positions in Å of the reacting groups and the atoms that hold them, with the vacuum along +z. The minima and saddles are r²SCAN+rVV10's. The slab is periodic in its plane, so two bonded atoms may be printed a cell apart."}, "notes_on_the_results": {"doubts": ["The crystal's own narrow channels run straight through the slab, to its held back. Its lowest empty level lies at its back."]}, "run_times": ["search for the lowest product with the learned potential PET-MAD and D3(BJ), 2 runs (151 to 155 atoms): 718 to 900 s each on 16 vCPUs (AMD EPYC).", "search for the step's paths with the learned potential PET-MAD and D3(BJ) (155 atoms): 5,632 s on 16 vCPUs (AMD EPYC).", "starts for a second search with the learned potential PET-MAD and D3(BJ) (155 atoms): 400 s on 8 vCPUs (AMD EPYC).", "searches for saddles and their ends with a learned potential, and not DFT (155 atoms): 197 s on one shared H100.", "single points on a second search's paths with the learned potential PET-MAD and D3(BJ) (155 atoms): 265 s on 4 vCPUs (AMD EPYC).", "first guesses at the step's saddles with the learned potential PET-MAD and D3(BJ) (151 atoms): 321 s on 16 vCPUs (AMD EPYC).", "relaxations with a learned potential, and not DFT (151 atoms): 40 s on one shared H100.", "checks of the proposed structures with the learned potential PET-MAD and D3(BJ) (151 atoms): 35 s on 8 vCPUs (AMD EPYC).", "search for adsorbed complexes with the learned potential PET-MAD and D3(BJ), 2 runs (155 atoms): 1,152 to 1,260 s each on 16 vCPUs (AMD EPYC, Intel Xeon).", "single points of a molecule or a capped cluster in HSE06-D3(BJ), ωB97M-V, r²SCAN+rVV10, in a triple-zeta basis, in PySCF, 10 runs (2 to 23 atoms): 9 to 196 s each on 8 vCPUs (AMD EPYC, Intel Xeon).", "CCSD(T) of a molecule or a capped cluster in a triple-zeta basis, with MP2 in a quadruple-zeta one, in PySCF, 7 runs (17 to 23 atoms): 196 to 1,571 s each on 16 vCPUs (AMD EPYC, Intel Xeon).", "CCSD(T) of a molecule or a capped cluster in a triple-zeta basis, with MP2 in a quadruple-zeta one, in PySCF, 3 runs (2 to 4 atoms): 7 to 10 s each on 8 vCPUs (AMD EPYC, Intel Xeon)."]}